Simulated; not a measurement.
{"property": "XPS core-level shifts at a defect", "host": "silicon", "formula": "Si", "space_group": "Fd-3m", "defect": "Pt on a site of Si next to S on a site of Si", "symbol": "Pt_Si–S_Si(+2)", "charge": 2, "series": ["Core-level shifts of S in silicon", "Core-level shifts of the host's atoms around a guest on a site of Si next to S on a site of Si in silicon"], "method": "Every value is calculated by DFT, and not measured, in the plane-wave PAW program VASP 6.6.1. The cell has 216 sites, on a lattice from r²SCAN in our DFT code, with one mean-value k-point, a cutoff of 320 eV and the PAW files Pt, S_GW and Si_GW. The start is the lowest state of this charge in an earlier search of many sites, shapes and spins, in r²SCAN and HSE06. Its relaxation is in the meta-GGA r²SCAN, as a closed shell. That state's bonds, charges and core levels are used to choose at most three atoms, within 5.5 Å of the defect. On that structure, r²SCAN, the screened hybrid HSE06 and the GGA PBEsol give each one's binding energy as the difference of two total energies (ΔSCF), without and with a whole core hole. Its electron leaves the cell, the valence electrons relax, and the atoms and the other core electrons are held. The hole has no spin, and there is no spin–orbit coupling. Such an energy holds a constant of the PAW file, so only its shift is given, from a reference in the same supercell. Our own code aligns each cell with the perfect one by its far atoms' core levels, and takes out the potential of a charged defect's images, as Kumagai and Oba's point charges (Phys. Rev. B 89, 195205) in the crystal's calculated static permittivity. The warm-ups start from neutral atoms' density, which in a charged cell draws a harmless warning from VASP's mixer (BRMIX).", "definitions": "A positive shift is to a higher binding energy. It's that between two peaks of one sample, with one Fermi level, in the limit of few defects. A defect that moves the Fermi level also moves all the peaks together, which isn't counted. A charged defect's own potential is counted, with no screening by free carriers or by a nearby defect of the other sign. The initial-state part is from the Kohn–Sham core level in the ground state, and the screening part is the rest, which is negative where the electrons screen the hole better than at the reference. The final state is the one that an SCF with a closed shell reached, and there are no satellites, widths or intensities. Few atoms lie beside a dilute defect, so a shift doesn't show that its peak could be seen. A small v is a vacancy.", "lab_check": "This method missed its lab check, whose mark was a mean miss of 25%. On 36 shifts of a host's atom with one or two known bonds changed, r²SCAN's mean miss was 0.63 eV, or 56% of the measured shifts' mean size (59% in HSE06 and 52% in PBEsol). Of the 34 that were measured at 0.3 eV or more, it gave 33 the right sign and 1 almost no shift, but it gave the smaller shift of Si–H in silicon the wrong sign. All are lines of O, C, Si, Ge or As, so no metal's line was checked, and none was measured at a lone defect in a bulk crystal. They are of the same bond at a surface, at an interface or in a film, where its strain, screening and charge differ. Our shift was too large in 13 of the 14 where our defect was charged (mostly O–H), and too small in 15 of the 22 where it was neutral. On 6 shifts between two forms of a guest, mostly in heavily doped or implanted samples, r²SCAN's mean miss was 2.55 eV (89%), with every sign right. Most of that miss is from two shifts in SiO₂ between forms of opposite charge, which it made about 2.5 times too large.", "known_error": "In our tests in r²SCAN, a cell about twice as large moved 35 shifts at 16 charged defects by a mean 0.02 eV (1.5% of their mean size) and at most 0.08, and 12 shifts at 6 neutral ones by a mean 0.04 eV (6%) and at most 0.15, at a deep defect in silicon. A cutoff of 600 eV with harder PAW files for the light elements moved 20 shifts by a mean 0.01 eV (0.7%). Like atoms' core levels in the perfect cells differ by up to 0.04 eV, and mostly by under 0.01, so a shift of under 0.1 eV means little. Searching 61 defects again, with three times the random moves, found a lower state at 7 of their 183 stable charges (4%).", "notes": ["Of the reference Pt_Si(0): In the search for starts, another spin was too close to this closed shell to tell which is lower.", "With one k-point, atoms that should be alike beside a deep defect in silicon can differ in their places and shifts, and the most shifted of them is the one given. ", "In our tests on a few gas molecules, the frozen core of this PAW file for S made S 2p shifts about 6% larger than all-electron ΔSCF's in PySCF.", "In our tests on a few gas molecules, the frozen core of this PAW file for Si made Si 2p shifts about 10% larger than all-electron ΔSCF's in PySCF with bonds to F or Cl, and about 20% with bonds to O."], "lines": [{"line": "S 2p", "atom": "S1", "which": "the defect's own S", "neighbours_in_r²SCAN": "3 Si at 2.35 Å and 1 Pt at 2.46 Å", "against": "the line of S_Si(0) in the same crystal", "note": "With the hole in the reference the far atoms feel only part of the charge that they do of a hole in the perfect crystal (66% in r²SCAN, 72% in HSE06 and 73% in PBEsol). So some charge may have fallen towards that hole, or another final state may lie close by, and this shift is less sure.", "shift_eV": {"r²SCAN": 1.14, "HSE06": 1.22, "PBEsol": 1.03}, "agreement_between_methods": "The three methods agree on the sign. They span 0.19 eV, or 17% of their mean size.", "parts_in_r²SCAN_eV": {"initial_state": 0.89, "screening": 0.25}, "alignment_and_images_included_in_r²SCAN_eV": 0.39, "reference_sites_in_r²SCAN": [{"neighbours": "4 Si at 2.39 to 2.49 Å"}]}, {"line": "Pt 4f", "atom": "Pt2", "which": "the defect's own Pt", "neighbours_in_r²SCAN": "3 Si at 2.34 Å and 1 S at 2.46 Å", "against": "the line of Pt_Si(0) in the same crystal", "no_value": {"r²SCAN": "With the core hole, the far atoms feel about half of the usual charge or less, by a rough test of ours. So unless a filled defect level is only polarised, the valence band may have given the defect much of an electron, leaving a hole spread over the cell, whose energy this cell can't give."}}, {"line": "Si 2p", "atom": "Si6", "which": "the Si whose bonds the defect changes most, or one of several such, which is on or near a site of its own, 2.4 Å from the nearest part of the defect", "neighbours_in_r²SCAN": "3 Si at 2.34 to 2.36 Å and 1 S at 2.35 Å", "against": "the line of Si in the perfect crystal", "note": "With the hole the lowest empty level lies only 0.14 eV in PBEsol above the highest filled one, at this k-point, and the far atoms feel only part of the charge that they do of a hole in the perfect crystal (75% in PBEsol). So some charge may have fallen towards that hole, or another final state may lie close by, and this shift is less sure.", "shift_eV": {"r²SCAN": 1.41, "HSE06": 1.52, "PBEsol": 1.27}, "agreement_between_methods": "The three methods agree on the sign. They span 0.25 eV, or 18% of their mean size.", "parts_in_r²SCAN_eV": {"initial_state": 1.44, "screening": -0.03}, "alignment_and_images_included_in_r²SCAN_eV": 0.4, "reference_sites_in_r²SCAN": [{"neighbours": "4 Si at 2.36 Å"}]}], "structure_in_r²SCAN": {"shape": "One S lies on a 4-fold site of Si, with 3 Si at 2.35 Å and 1 Pt at 2.46 Å. One Pt lies on a 4-fold site of Si, with 3 Si at 2.34 Å and 1 S at 2.46 Å. Those two atoms are 2.46 Å apart.", "largest_force_eV_per_Å": 0.02, "triplet_above_the_closed_shell_at_this_structure_and_k_point_eV": 0.76, "nearest_and_most_shifted_atoms": {"columns": "atom, x, y and z (Å from the defect's middle), and initial-state shift (eV; Pt 4f, S 2p and Si 2p) from its own site in the perfect crystal, or for one of the defect's own atoms from its reference", "rows": ["S1 -0.709 -0.709 0.710 +0.89", "Pt2 0.709 0.709 -0.709 +0.40", "Si3 2.169 2.170 0.400 +0.84", "Si4 -0.401 2.170 -2.168 +0.84", "Si5 2.169 -0.401 -2.169 +0.84", "Si6 -1.996 -1.996 -0.781 +1.44", "Si7 -1.996 0.782 1.996 +1.44", "Si8 0.782 -1.996 1.997 +1.44", "Si9 -0.608 -3.325 3.326 +0.48", "Si10 -3.326 -0.608 3.325 +0.48", "Si11 -3.326 -3.325 0.608 +0.48", "Si12 3.495 0.810 1.847 +0.57", "Si13 -1.847 0.810 -3.495 +0.57", "Si14 0.810 -1.847 -3.495 +0.57", "Si15 3.495 -1.847 -0.810 +0.57", "Si16 0.810 3.495 1.847 +0.57", "Si17 -0.525 2.143 3.249 +0.61", "Si18 -3.250 2.143 0.525 +0.61"]}, "references": {"Pt_Si(0)": "One Pt lies on a 4-fold site of Si, with 4 Si at 2.33 to 2.35 Å.", "S_Si(0)": "One S lies on a 4-fold site of Si, with 4 Si at 2.39 to 2.49 Å."}, "primitive_cell_Å": ["0.0000 2.7221 -2.7221", "-2.7221 -2.7221 0.0000", "0.0000 2.7221 2.7221"], "supercell_matrix": [[-3, -6, -3], [-3, 0, 3], [-3, 0, -3]], "nearest_image_Å": 16.3}, "run_times": ["r²SCAN relaxation in VASP, with core levels and a triplet's single point, 3 runs (216 atoms): 613 to 818 s each on 16 vCPUs (AMD EPYC, Intel Xeon).", "r²SCAN relaxation of the perfect cell in VASP, with core levels and Bader charges (216 atoms): 466 s on 16 vCPUs (AMD EPYC).", "r²SCAN single point in VASP, and its Bader charges in critic2 (216 atoms): 447 s on 16 vCPUs (Intel Xeon).", "r²SCAN single points without a core hole and with each, in VASP, from a semilocal warm-up, 4 runs (216 atoms): 386 to 3,377 s each on 16 vCPUs (AMD EPYC, Intel Xeon).", "HSE06 single point without a core hole, in VASP, from a semilocal warm-up, 3 runs (216 atoms): 1,220 to 1,361 s each on 16 vCPUs (AMD EPYC).", "HSE06 single point with a core hole, in VASP, from a semilocal warm-up, 4 runs (216 atoms): 796 to 1,268 s each on 16 vCPUs (AMD EPYC).", "PBEsol single points without a core hole and with each, in VASP, from a semilocal warm-up, 3 runs (216 atoms): 215 to 735 s each on 16 vCPUs (AMD EPYC, Intel Xeon).", "PBEsol single point without a core hole, in VASP, from a semilocal warm-up (216 atoms): 156 s on 16 vCPUs (AMD EPYC)."]}